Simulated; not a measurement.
{"formula": "BaTlBi", "space_group": "P3m1", "property": "refractive index and optical absorption", "method": {"name": "r²SCAN+rVV10 by independent particles, moved to HSE06's gap, without excitons, local fields, phonons or spin–orbit coupling", "program": "dft", "known_error": "In our test on PbTe, whose gap spin–orbit coupling nearly closes, this method falsely made it a solar cell of 28% efficiency."}, "notes": ["The onsets share the error of HSE06's gap. In our tests on 56 compounds of Tl, Pb or Bi, HSE06 without spin–orbit coupling missed the measured gap by 0.5 eV on average, and was usually too wide.", "Coordinates of k are in the reciprocal axes of the conventional cell.", "The remaining notes are on the crystal's structure and ground state.", "The ground state's two gaps alone don't show whether spin–orbit coupling has inverted the bands.", "Without spin–orbit coupling, the gap in r²SCAN+rVV10 of a compound of Pb, Bi or Po can be far wider than the real one, as it is in PbTe and Bi₂Te₃.", "With spin–orbit coupling a gap in r²SCAN+rVV10 is usually too narrow, unless the bands are inverted, so it needn't be nearer the real one than the gap without."], "caution": "Some of these results are doubtful; see the notes after them.", "values": {"refractive_index_at_long_wavelengths": 4.43, "electronic_permittivity": 19.6, "refractive_index_at_589_nm": 3.98, "refractive_index_at_589_nm_by_polarisation": {"across c": 4.07, "along c": 3.8}, "birefringence_at_long_wavelengths": 0.84, "birefringence_at_589_nm": 0.264, "abbe_number": null, "onset_of_direct_absorption_at_1_per_μm_eV": 1.04, "onset_above_band_gap_eV": 0.24, "onset_of_direct_absorption_at_10_per_μm_eV": 1.05, "direct_absorption_at_589_nm_per_μm": 46, "efficiency_of_an_ideal_solar_cell_0.5_μm_thick_by_direct_absorption_percent": 21.8}, "structure": {"cell": {"a": 5.002, "c": 5.181}, "sites": [["Ba", "1a", 0, 0, 0], ["Tl", "1b", "1/3", "2/3", 0.3619], ["Bi", "1c", "2/3", "1/3", 0.6076]], "relaxed_in": "r²SCAN+rVV10", "starting_structure": "a calculated one from the Open Quantum Materials Database"}, "ground_state": {"method": "r²SCAN+rVV10", "program": "dft", "energy_above_hull_meV_per_atom": 0, "magnetic_order": "none"}, "notes_on_the_results": {"notes": ["Spin–orbit coupling takes much of HSE06's gap, so this spectrum, which lacks it, may be far from the real one.", "Every transition is moved up by 0.09 eV, which makes the least direct gap 1.04 eV, as in HSE06. The band gap in HSE06 is 0.80 eV, and without phonons nothing is absorbed between the two.", "The transition across r²SCAN+rVV10's least direct gap, at a point near k = (0.17, 0.02, 0.26), is allowed: its Kane energy 2|p|²/m is 2.50 eV, as a mean over polarisations (2.8 across c and 1.8 along c).", "Up to 8 eV, the mean ε₂, smoothed by 0.1 eV, has peaks of 23 at 1.2 eV and 20 at 2.5 eV.", "Light of 589 nm lies above the direct gap, so the index there is the real part of a complex one, which we haven't tested and which can change fast with the wavelength. The mean index doesn't rise from 656 nm to 486, where it is 4.32 and 3.69, so it has no Abbe number.", "Sunlight (AM1.5G) offers 54.4 mA/cm² above the band gap of 0.80 eV, of which a film 500 nm thick on a mirror, with no reflection at its front, absorbs 45.9 by direct transitions. With only the radiative loss of a perfect absorber with that gap, a film's efficiency would be 21.8%.", "Spin–orbit coupling, which is left out, narrows the least direct gap by 0.76 eV, and may move the onsets by as much. A solar cell's efficiency could be far from this one.", "Spin–orbit coupling may invert these bands, which would make this spectrum's edge false."]}, "run_times": {"this_property": ["HSE06 single point with band energies (3 atoms, 144 k-points, bands at 5 k-points): 16 s on 16 vCPUs (AMD EPYC).", "r²SCAN+rVV10 single point with independent-particle optics (3 atoms, 336 k-points, 44 bands, k·p interpolation between the k-points): 36 s on 4 vCPUs (Intel Xeon).", "r²SCAN+rVV10 single point with independent-particle optics (3 atoms, 336 k-points, 1 k-point for the optics, 11 empty bands): 26 s on 4 vCPUs (Intel Xeon).", "Together these used 8.4 vCPU-minutes."]}}